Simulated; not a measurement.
{"material": "amorphous Bi₂₈Te₇₂ oxide", "family": "optical oxide films and glasses", "design": {"base": "Te", "second": "Bi", "second_percent": 28, "third": null, "third_percent": 0, "fourth": null, "fourth_percent": 0}, "nominal_atomic_percent": {"Bi": 9.79, "O": 65.03, "Te": 25.17}, "method": "One cell of this glass, which learned potentials quenched from the melt and DFT then relaxed. One cell's values scatter about the glass's. Springs kept the hot anions from pairing. So fast a quench leaves more disorder than a real glass has, and the composition may really crystallise or unmix. VASP then calculated the cells in r²SCAN+rVV10 at one k-point, without spin. A cell counts as relaxed if no force is over 0.15 eV/Å. A learned potential proposes how the ions follow a strain or a field, and directions in which it slides are pinned. That can leave one cell's modulus a fifth too high. The moduli are Voigt's averages, an upper bound. Neighbours are counted within 1.32 times the cation's usual distance to its three nearest anions, and their means are over the cations. The mean bond length averages each kind of bond's median. The formation energy is from the elements' crystals and molecules, whose runs had their own cutoff and k-meshes, with no correction. The electrons' responses are plain r²SCAN's. The spectrum is of independent electrons on a finer mesh, with the empty bands raised by HSE06's shift. Tauc's line is fitted where α is 30,000 to 200,000 per cm, and no gap is given where it ends well below the cells' lowest transitions. The index is at 633 nm, from ε∞ in a finite field, with that spectrum's dispersion.", "check_against_measurements": {"summary": "Against measurements on dense films and bulk glasses of oxides and oxynitrides, this method's mean error, and its root-mean-square error in a change, were: density 1% low and 5% (45 cases); Young's modulus 18% low and 21% (29 cases); index 1% high and 3% (34 cases); dielectric constant κ 3% low and 37% (76 cases); Tauc gap 13% low and 23% (31 cases, and 1 with no value). Over amorphous materials of all sorts, they were 1% high and 2% for 50 bond lengths, and 1% high and 13% for 53 coordination numbers. No formation energy or thermal conductivity was compared.", "properties": {"density": {"bar": "met", "least_change_taken_as_resolved": "12%"}, "Young's modulus": {"bar": "missed, with an error in a change of 21% (23% among films), against a bar of 11% and 64% for predicting no change", "least_change_taken_as_resolved": "26%"}, "refractive index": {"bar": "missed, with an error in a change of 4.1% among films, against a bar of 3.5% and 19% for predicting no change", "least_change_taken_as_resolved": "7%"}, "dielectric constant κ": {"bar": "missed, with an error in a change of 37% (45% among films), against a bar of 15% and 90% for predicting no change", "least_change_taken_as_resolved": "57%"}, "Tauc gap": {"bar": "missed, with an error in a change of 23%, against a bar of 9% and 39% for predicting no change", "least_change_taken_as_resolved": "26%"}, "mean bond length": {"bar": "missed, with an error in a change of 2.7% among films, against a bar of 2% and 22% for predicting no change", "least_change_taken_as_resolved": "4%"}, "mean coordination number": {"bar": "missed, with an error in a change of 13% (15% among films), against a bar of 10% and 69% for predicting no change", "least_change_taken_as_resolved": "17%"}}}, "atoms_in_the_cell": {"Bi": 10, "O": 67, "Te": 26}, "density_g_per_cm3": 6.352, "youngs_modulus_gpa": 42.605, "mean_coordination": 4.611, "mean_bond_length_angstrom": 2.109, "formation_energy_ev_per_atom": -1.178, "bulk_modulus_gpa": 31.436, "shear_modulus_gpa": 16.72, "failures": [], "structure_from_the_learned_potential": {"cubic_cell_side_angstrom": 11.811, "positions_angstrom": {"Bi": [[6.021, 8.895, 9.235], [1.143, 3.353, 9.461], [4.019, 8.907, 6.203], [1.311, 0.385, 5.84], [11.132, 8.359, 5.304], [2.146, 9.538, 2.872], [10.195, 1.896, 8.269], [5.532, 10.382, 0.945], [7.43, 8.94, 4.196], [4.648, 0.146, 4.131]], "O": [[9.825, 2.1, 3.66], [1.757, 1.718, 0.096], [7.372, 10.546, 2.194], [3.026, 1.772, 4.218], [11.81, 1.354, 9.977], [8.791, 7.948, 5.88], [2.629, 11.715, 2.314], [1.245, 6.695, 2.618], [1.891, 11.679, 7.808], [6.204, 7.971, 5.929], [7.207, 6.728, 3.528], [2.776, 6.234, 6.581], [7.134, 1.368, 3.072], [8.347, 9.002, 10.569], [6.026, 10.809, 5.546], [10.826, 2.306, 0.619], [7.427, 1.208, 0.566], [4.79, 10.161, 7.839], [7.458, 7.423, 8.419], [10.712, 0.382, 6.763], [0.578, 10.183, 6.092], [1.557, 10.23, 10.119], [5.695, 1.787, 10.112], [0.634, 5.556, 8.445], [9.736, 10.951, 8.812], [1.393, 4.014, 2.17], [5.205, 8.82, 3.352], [3.155, 10.979, 5.296], [9.737, 5.724, 7.437], [0.304, 2.655, 7.69], [1.686, 8.026, 4.837], [4.789, 6.075, 11.067], [11.801, 9.502, 3.114], [8.904, 11.12, 4.287], [3.807, 6.525, 3.899], [8.661, 5.665, 10.472], [5.339, 1.674, 5.558], [6.409, 11.006, 10.895], [5.092, 3.337, 3.214], [9.327, 11.75, 11.231], [10.661, 4.005, 9.775], [0.31, 5.708, 0.07], [8.957, 7.337, 0.917], [4.546, 7.437, 8.147], [4.049, 9.791, 11.067], [3.457, 4.822, 8.865], [0.154, 3.482, 4.581], [7.218, 5.526, 1.04], [9.645, 8.094, 3.291], [6.223, 8.276, 0.9], [8.058, 0.547, 6.867], [4.876, 1.259, 1.451], [0.567, 1.582, 2.742], [1.38, 9.577, 0.818], [2.316, 8.835, 7.778], [3.968, 3.372, 11.322], [3.422, 8.101, 1.472], [11.334, 7.973, 7.643], [7.827, 3.943, 3.019], [7.307, 10.248, 7.979], [11.586, 6.235, 4.995], [3.073, 2.026, 9.117], [10.014, 9.949, 1.013], [6.541, 4.168, 5.587], [9.423, 4.737, 4.789], [9.655, 3.045, 6.46], [8.234, 2.908, 10.414]], "Te": [[4.869, 3.472, 5.107], [0.053, 0.858, 11.791], [7.523, 6.761, 6.666], [3.853, 1.453, 10.686], [10.799, 8.425, 1.825], [2.773, 6.72, 8.387], [6.271, 2.515, 1.718], [0.9, 10.09, 8.139], [7.52, 7.037, 11.537], [4.946, 4.554, 10.066], [1.97, 6.185, 4.524], [11.274, 3.18, 2.797], [6.123, 11.596, 7.274], [8.676, 0.056, 2.598], [7.447, 0.826, 10.516], [11.018, 4.54, 6.028], [9.301, 10.892, 6.934], [2.546, 1.809, 2.323], [9.46, 4.08, 11.222], [8.481, 5.761, 2.55], [10.831, 6.522, 8.766], [1.785, 5.569, 1.138], [4.916, 7.235, 2.323], [8.388, 3.027, 4.791], [2.413, 8.906, 11.19], [9.893, 10.031, 10.689]]}}, "structure_relaxed_by_dft": {"cubic_cell_side_angstrom": 11.921, "positions_angstrom": {"Bi": [[6.23, 9.004, 9.296], [1.029, 3.604, 9.648], [4.238, 8.977, 6.191], [1.492, 0.398, 6.07], [11.248, 8.432, 5.268], [2.099, 9.681, 2.895], [10.276, 2.009, 8.379], [5.569, 10.412, 0.871], [7.58, 9.083, 4.236], [4.698, 0.131, 4.146]], "O": [[9.952, 2.168, 3.674], [1.683, 1.808, 0.107], [7.401, 10.645, 2.22], [3.093, 1.767, 4.224], [11.841, 1.455, 10.088], [8.934, 8.033, 5.927], [2.623, 11.835, 2.358], [1.337, 6.78, 2.579], [2.015, 11.627, 8.035], [6.359, 8.072, 5.988], [7.311, 6.821, 3.603], [2.578, 6.205, 6.651], [7.228, 1.38, 3.069], [8.471, 9.094, 10.519], [6.143, 10.876, 5.56], [10.886, 2.348, 0.668], [7.264, 1.061, 0.533], [4.948, 10.216, 7.864], [7.574, 7.465, 8.435], [10.863, 0.523, 6.833], [0.562, 10.368, 6.157], [1.468, 9.537, 10.105], [5.656, 1.688, 10.127], [0.496, 5.701, 8.693], [9.876, 11.148, 8.853], [1.507, 4.088, 2.382], [5.37, 8.971, 3.474], [3.248, 11.116, 5.409], [9.787, 5.816, 7.498], [0.24, 2.855, 7.844], [1.62, 8.129, 4.846], [5.12, 6.044, 11.133], [11.851, 9.599, 3.051], [8.978, 11.27, 4.252], [3.828, 6.821, 4.071], [8.506, 5.548, 10.618], [5.414, 1.664, 5.567], [6.461, 10.994, 10.896], [5.217, 3.38, 3.263], [9.279, 11.85, 11.31], [10.645, 4.057, 9.946], [0.355, 5.511, 0.149], [9.071, 7.328, 0.836], [4.512, 7.494, 8.071], [4.048, 9.781, 11.139], [3.281, 5.068, 9.208], [0.13, 3.531, 4.691], [7.242, 5.617, 1.139], [9.732, 8.183, 3.253], [6.264, 8.315, 0.98], [8.184, 0.534, 6.888], [4.86, 1.285, 1.599], [0.585, 1.645, 2.82], [1.479, 9.628, 0.795], [2.315, 8.877, 7.579], [4.066, 3.426, 11.401], [3.589, 8.346, 1.624], [11.451, 8.03, 7.628], [7.932, 4.011, 3.064], [7.452, 10.346, 8.027], [11.677, 6.296, 4.964], [3.041, 2.218, 9.199], [10.04, 10.009, 0.963], [6.653, 4.14, 5.648], [9.532, 4.79, 4.818], [9.763, 3.13, 6.5], [8.318, 2.8, 10.651]], "Te": [[4.989, 3.467, 5.146], [0.006, 0.949, 11.889], [7.669, 6.836, 6.681], [3.823, 1.559, 10.72], [10.856, 8.512, 1.773], [2.709, 6.949, 8.363], [6.293, 2.485, 1.752], [0.934, 10.068, 8.176], [7.55, 6.997, 11.684], [4.924, 4.595, 10.04], [1.986, 6.31, 4.562], [11.421, 3.233, 2.887], [6.268, 11.655, 7.287], [8.704, 0.044, 2.557], [7.451, 0.77, 10.599], [11.116, 4.621, 6.065], [9.53, 11.099, 6.971], [2.558, 1.813, 2.364], [9.466, 4.07, 11.402], [8.552, 5.824, 2.618], [10.821, 6.694, 8.81], [1.844, 5.529, 1.202], [5.008, 7.39, 2.485], [8.534, 3.07, 4.815], [2.545, 8.718, 11.441], [9.945, 10.178, 10.734]]}}, "run_times": ["melt and quench on the learned potential PET-MAD-S 1.6 (with VASP's single points, to correct its pressure), 6 runs (100 to 103 atoms): 4,356 to 7,715 s each on 4 vCPUs (Intel Xeon).", "r²SCAN+rVV10 relaxation in VASP, 6 runs (100 to 103 atoms): 454 to 2,270 s each on 16 vCPUs (AMD EPYC, Intel Xeon).", "r²SCAN response to a field in VASP, 4 runs (100 to 103 atoms): 1,027 to 2,408 s each on 16 vCPUs (AMD EPYC, Intel Xeon).", "r²SCAN+rVV10 force constants in VASP, 4 runs (100 to 103 atoms): 463 to 786 s each on 16 vCPUs (AMD EPYC, Intel Xeon).", "r²SCAN+rVV10 elastic constants in VASP, 6 runs (100 to 103 atoms): 843 to 1,393 s each on 16 vCPUs (AMD EPYC, Intel Xeon).", "HSE06 levels in VASP, 4 runs (100 to 103 atoms): 254 to 433 s each on 16 vCPUs (AMD EPYC, Intel Xeon).", "r²SCAN optical spectrum in VASP, 4 runs (100 to 103 atoms): 389 to 1,012 s each on 16 vCPUs (AMD EPYC, Intel Xeon)."]}